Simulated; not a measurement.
{"formula": "RuRh9Pt2", "space_group": "P4/mmm", "property": "electric field gradients and quadrupole couplings", "method": {"name": "r²SCAN", "program": "our DFT code", "known_error": "In our tests on 74 crystals, 83 quadrupole couplings of various elements lay typically 10% from the measured ones, and within 25% four times in five, though small ones can be far off."}, "notes": ["The gradients are for atoms at rest. Vzz is the tensor's principal value of largest size. A coupling is the size of eQVzz/h, for the isotope's tabulated quadrupole moment Q (Stone, IAEA, INDC(NDS)-0833, 2021). A site's number counts its element's sites in the structure's order. The gradients are calculated with harder PAW data than usual, which can change the gradients at elements other than Pt by about a tenth.", "Spin–orbit coupling is left out, which can move the gradients at and beside Pt. In our tests it moved some heavy elements' by next to nothing, and Bi's in Bi₂Se₃ by over half.", "The gradient at Pt is what is left of large parts that cancel. In our repeats of gradients over 0.3 × 10²¹ V/m² that passed our other checks, our DFT code's and VASP's sizes differed by over a quarter at 3 of 36 sites of Pd and 12 of 55 of Pt."], "caution": "Some of these results are doubtful; see the notes after them.", "structure": {"cell": {"a": 3.817, "c": 11.492}, "sites": [["Ru", "1a", 0, 0, 0], ["Rh", "1c", 0.5, 0.5, 0], ["Rh", "2e", 0, 0.5, 0.5], ["Rh", "2h", 0.5, 0.5, 0.3305], ["Rh", "4i", 0, 0.5, 0.1621], ["Pt", "2g", 0, 0, 0.3344]], "relaxed_in": "r²SCAN", "starting_structure": "a calculated one from the Alexandria database"}, "values": {"sites": {"Ru": {"Vzz_1e21_V_per_m2": -0.83, "asymmetry": 0.0, "isotope": "101Ru", "quadrupole_coupling_size_MHz": 9.19, "highest_NQR_line_MHz": 2.76}, "Rh1": {"Vzz_1e21_V_per_m2": -0.86, "asymmetry": 0.0}, "Rh2": {"Vzz_1e21_V_per_m2": null}, "Rh3": {"Vzz_1e21_V_per_m2": 0.8, "asymmetry": 0.0}, "Rh4": {"Vzz_1e21_V_per_m2": null}}}, "ground_state": {"method": "r²SCAN", "program": "our DFT code", "energy_above_hull_meV_per_atom": 7, "magnetic_order": "none"}, "notes_on_the_results": {"notes": ["In 10²¹ V/m², Vzz comes out as +0.13 (asymmetry 0.61) at Rh2 and +0.18 (asymmetry 0.53) at Rh4. That isn't given as a value, since it changes much with the k-points.", "At Pt, a coarser mesh of k-points changes the gradient by 23%.", "By Löwdin's projections, Pt's d orbitals hold 8.83 electrons, and dxy + dx²−y² − (dxz + dyz)/2 − dz² is −0.01, with z along the axis of Vzz. These counts move charge from anions to cations, so they compare only between sites with like neighbours, and to about 0.03 electron. A positive imbalance makes Vzz more positive, but uneven p orbitals, which aren't counted, often outweigh it.", "At Ru, Rh1 and Rh3, a coarser mesh of k-points may change the gradient by up to a quarter, or by 0.04 × 10²¹ V/m² where it is small."]}, "run_times": {"this_property": ["Our DFT code, r²SCAN single point with electric field gradients (12 atoms, 1,152 k-points, 800 eV cutoff): 32 s on 16 vCPUs (AMD EPYC).", "Our DFT code, r²SCAN single point with electric field gradients (12 atoms, 486 k-points, 800 eV cutoff): 78 s on 4 vCPUs (Intel Xeon).", "Our DFT code, r²SCAN single point (12 atoms, 486 k-points): 24 s on 4 vCPUs (AMD EPYC).", "Together these used 15 vCPU-minutes."]}}